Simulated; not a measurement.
{"formula": "C6H7IO3", "space_group": "P2_1", "property": "electric field gradients and quadrupole couplings", "method": {"name": "r²SCAN+rVV10", "program": "dft", "known_error": "In our tests on 74 crystals, 83 quadrupole couplings of various elements lay typically 10% from the measured ones, and within 25% four times in five, though small ones can be far off."}, "notes": ["The gradients are for atoms at rest. Vzz is the tensor's principal value of largest size. A coupling is the size of eQVzz/h, for the isotope's tabulated quadrupole moment Q (Stone, IAEA, INDC(NDS)-0833, 2021). A site's number counts its element's sites in the structure's order.", "Spin–orbit coupling is left out, which can move the gradients at and beside I. In our tests it moved some heavy elements' by next to nothing, and Bi's in Bi₂Se₃ by over half.", "Our tests had no ²H. Where water or a CH₃, NH₃ or NH₄ group turns, a measured coupling is an average, and can be far smaller.", "The remaining notes are on the crystal's structure and ground state.", "In a crystal of molecules, the gap in r²SCAN+rVV10 was typically 35 to 45% narrower than by G₀W₀ in our tests."], "caution": "Some of these results are doubtful; see the notes after them.", "values": {"sites": {"C1": {"Vzz_1e21_V_per_m2": 3.35, "asymmetry": 0.36}, "C2": {"Vzz_1e21_V_per_m2": 2.77, "asymmetry": 0.55}, "C3": {"Vzz_1e21_V_per_m2": -0.48, "asymmetry": 0.94}, "C4": {"Vzz_1e21_V_per_m2": -3.88, "asymmetry": 0.47}, "C5": {"Vzz_1e21_V_per_m2": 5.01, "asymmetry": 0.31}, "C6": {"Vzz_1e21_V_per_m2": 2.08, "asymmetry": 0.44}, "H1": {"Vzz_1e21_V_per_m2": 3.44, "asymmetry": 0.16, "isotope": "2H", "quadrupole_coupling_size_MHz": 0.238, "highest_NQR_line_MHz": 0.188}, "H2": {"Vzz_1e21_V_per_m2": 2.75, "asymmetry": 0.04, "isotope": "2H", "quadrupole_coupling_size_MHz": 0.19, "highest_NQR_line_MHz": 0.144}, "H3": {"Vzz_1e21_V_per_m2": 2.45, "asymmetry": 0.04, "isotope": "2H", "quadrupole_coupling_size_MHz": 0.169, "highest_NQR_line_MHz": 0.128}, "H4": {"Vzz_1e21_V_per_m2": 2.6, "asymmetry": 0.06, "isotope": "2H", "quadrupole_coupling_size_MHz": 0.18, "highest_NQR_line_MHz": 0.138}, "H5": {"Vzz_1e21_V_per_m2": 3.28, "asymmetry": 0.16, "isotope": "2H", "quadrupole_coupling_size_MHz": 0.227, "highest_NQR_line_MHz": 0.179}, "H6": {"Vzz_1e21_V_per_m2": 2.68, "asymmetry": 0.03, "isotope": "2H", "quadrupole_coupling_size_MHz": 0.185, "highest_NQR_line_MHz": 0.14}, "H7": {"Vzz_1e21_V_per_m2": 2.86, "asymmetry": 0.1, "isotope": "2H", "quadrupole_coupling_size_MHz": 0.197, "highest_NQR_line_MHz": 0.153}, "O1": {"Vzz_1e21_V_per_m2": -16.6, "asymmetry": 0.99, "isotope": "17O", "quadrupole_coupling_size_MHz": 10.3, "highest_NQR_line_MHz": 2.73}, "O2": {"Vzz_1e21_V_per_m2": -16.1, "asymmetry": 0.92, "isotope": "17O", "quadrupole_coupling_size_MHz": 9.97, "highest_NQR_line_MHz": 2.67}, "O3": {"Vzz_1e21_V_per_m2": -15.6, "asymmetry": 0.01, "isotope": "17O", "quadrupole_coupling_size_MHz": 9.63, "highest_NQR_line_MHz": 2.89}, "I": {"Vzz_1e21_V_per_m2": 109, "asymmetry": 0.19, "Vzz_axis": "towards a neighbouring C", "isotope": "127I", "quadrupole_coupling_size_MHz": 1808, "highest_NQR_line_MHz": 539}}}, "structure": {"cell": {"a": 6.2, "b": 7.218, "c": 8.13, "beta": 100.29}, "sites": [["C", "2a", 0.0046, 0, 0.2349], ["C", "2a", 0.1018, 0.9335, 0.4116], ["C", "2a", 0.1705, 0.9791, 0.1189], ["C", "2a", 0.3184, 0.0297, 0.4706], ["C", "2a", 0.3894, 0.0641, 0.1869], ["C", "2a", 0.4529, 0.0824, 0.3665], ["H", "2a", 0.0266, 0.3654, 0.3957], ["H", "2a", 0.1066, 0.0366, -0.0044], ["H", "2a", 0.1375, 0.7845, 0.4019], ["H", "2a", 0.1392, 0.4142, 0.8102], ["H", "2a", 0.2194, 0.6904, 0.8109], ["H", "2a", 0.2004, 0.8312, 0.1003], ["H", "2a", 0.3858, 0.6381, 0.5874], ["O", "2a", 0.0528, 0.4596, 0.4836], ["O", "2a", 0.0629, 0.6883, 0.7611], ["O", "2a", 0.4853, 0.6153, 0.907], ["I", "2a", 0.4129, 0.0702, 0.7276]], "relaxed_in": "r²SCAN+rVV10", "starting_structure": "a measured one from the Crystallography Open Database"}, "ground_state": {"method": "r²SCAN+rVV10", "program": "dft", "energy_above_hull_meV_per_atom": 261, "magnetic_order": "none"}, "notes_on_the_results": {"notes": ["By Löwdin's projections, I's p orbital along the axis of Vzz holds 1.07 electrons, and the two across it 1.91 each on average. These counts move charge from anions to cations, so they compare only between sites with like neighbours, and to about 0.03 electron. In our tests such counts followed large changes of a gradient, but not always those of about 10%.", "Where the asymmetry is near 1, Vzz's sign and axis say little.", "The remaining notes are on the crystal's structure and ground state.", "Its volume ends 8% smaller than in the measured structure from which it began. The calculation leaves out thermal and zero-point expansion."]}, "run_times": {"this_property": ["r²SCAN+rVV10 single point with electric field gradients (34 atoms, 120 k-points): 29 s on 16 vCPUs (AMD EPYC).", "r²SCAN+rVV10 single point (34 atoms, 120 k-points): 30 s on 16 vCPUs (AMD EPYC).", "Together these used 16 vCPU-minutes."]}}